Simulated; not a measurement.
{"formula": "Er4Rh7Sb6", "space_group": "Im-3m", "property": "Mössbauer parameters", "of": {"nucleus": "121Sb"}, "method": {"name": "r²SCAN", "program": "our DFT code", "known_error": "In our tests its isomer shifts missed 16 measured ones by 0.5 mm/s on average, and its quadrupole couplings missed 83 measured ones of various elements, three of them Sb's, by 10% in the median."}, "notes": ["The parameters are for atoms at rest. Velocities are for the γ ray of 37.13 keV. The coupling is eQVzz, for the ground level's tabulated quadrupole moment Q of −543 mb (Stone, IAEA, INDC(NDS)-0833, 2021).", "The isomer shift is against InSb, from the density at the nucleus by a straight line that is fitted to the measured shifts of 16 sites. In our tests that line put InSb itself at +0.47 mm/s, and not at zero. How well it ranks similar crystals hasn't been tested. Any hyperfine field from the 4f moments of Er is left out.", "Spin–orbit coupling is left out, which can move the gradients at and beside Sb. In our tests it moved some heavy elements' by next to nothing, and Bi's in Bi₂Se₃ by over half.", "The remaining notes are on the crystal's structure and ground state.", "Er is calculated as trivalent, with its 4f electrons held in the core, so their moment and levels are left out. Its PAW file is pslibrary's, regenerated with an added f projector that was set by agreement with VASP.", "The ground state's values with spin–orbit coupling are our DFT code's without it, plus the changes that VASP finds in r²SCAN, since our DFT code can't add it with our PAW files that hold 4f electrons in the core."], "structure": {"cell": {"a": 8.694}, "sites": [["Er", "8c", 0.25, 0.25, 0.25], ["Rh", "2a", 0, 0, 0], ["Rh", "12d", 0.25, 0, 0.5], ["Sb", "12e", 0.317, 0, 0]], "relaxed_in": "r²SCAN", "starting_structure": "a calculated one from the Open Quantum Materials Database"}, "values": {"sites": {"Sb": {"isomer_shift_mm_per_s": 1.68, "quadrupole_coupling_mm_per_s": -3.87, "Vzz_1e21_V_per_m2": 8.84, "asymmetry": 0, "Vzz_axis": "along ⟨100⟩ (towards a neighbouring Rh)"}}}, "ground_state": {"method": "r²SCAN", "program": "our DFT code", "energy_above_hull_meV_per_atom": 0, "magnetic_order_without_4f_moments": "none"}, "notes_on_the_results": {"notes": ["By Löwdin's projections, Sb's valence shell holds 1.49 s and 3.48 p electrons, of which the p orbital along the axis of Vzz holds 1.10 electrons, and the two across it 1.19 each on average. These counts move charge from anions to cations, so they compare only between sites with like neighbours, and to about 0.03 electron. In our tests an imbalance of under 0.2 electron followed the gradient poorly. In a few test crystals an s electron was worth about −19 mm/s of shift, and a p electron +1."]}, "run_times": {"this_property": ["Our DFT code, r²SCAN single point with electric field gradients (17 atoms, 9×9×9 k-mesh): 12 s on 16 vCPUs (AMD EPYC).", "Our DFT code, r²SCAN single point with electric field gradients (17 atoms, 7×7×7 k-mesh): 20 s on 4 vCPUs (AMD EPYC).", "Our DFT code, r²SCAN single point (17 atoms, 7×7×7 k-mesh): 36 s on 4 vCPUs (AMD EPYC).", "Together these used 6.9 vCPU-minutes."]}}